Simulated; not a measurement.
{"material": "amorphous Sn₈₀Si₂₀ oxide", "family": "amorphous oxide semiconductors", "design": {"base": "Sn", "second": "Si", "second_percent": 20, "third": null, "third_percent": 0, "fourth": null, "fourth_percent": 0}, "nominal_atomic_percent": {"O": 66.67, "Si": 6.67, "Sn": 26.67}, "method": "One cell of this glass, which learned potentials quenched from the melt and DFT then relaxed. One cell's values scatter about the glass's. Springs kept the hot anions from pairing. So fast a quench leaves more disorder than a real glass has, and the composition may really crystallise or unmix. VASP then calculated the cells in r²SCAN+rVV10 at one k-point, without spin. A cell counts as relaxed if no force is over 0.15 eV/Å. A learned potential proposes how the ions follow a strain or a field, and directions in which it slides are pinned. That can leave one cell's modulus a fifth too high. The moduli are Voigt's averages, an upper bound. Neighbours are counted within 1.32 times the cation's usual distance to its three nearest anions, and their means are over the cations. The mean bond length averages each kind of bond's median. The formation energy is from the elements' crystals and molecules, whose runs had their own cutoff and k-meshes, with no correction. The electrons' responses are plain r²SCAN's. The spectrum is of independent electrons on a finer mesh, with the empty bands raised by HSE06's shift. Tauc's line is fitted where α is 30,000 to 200,000 per cm, and no gap is given where it ends well below the cells' lowest transitions. The index is at 633 nm, from ε∞ in a finite field, with that spectrum's dispersion.", "check_against_measurements": {"summary": "Against measurements on dense films and bulk glasses of oxides and oxynitrides, this method's mean error, and its root-mean-square error in a change, were: density 1% low and 5% (45 cases); Young's modulus 18% low and 21% (29 cases); index 1% high and 3% (34 cases); dielectric constant κ 3% low and 37% (76 cases); Tauc gap 13% low and 23% (31 cases, and 1 with no value). Over amorphous materials of all sorts, they were 1% high and 2% for 50 bond lengths, and 1% high and 13% for 53 coordination numbers. No formation energy or thermal conductivity was compared.", "properties": {"density": {"bar": "met", "least_change_taken_as_resolved": "12%"}, "Young's modulus": {"bar": "missed, with an error in a change of 21% (23% among films), against a bar of 11% and 64% for predicting no change", "least_change_taken_as_resolved": "26%"}, "refractive index": {"bar": "missed, with an error in a change of 4.1% among films, against a bar of 3.5% and 19% for predicting no change", "least_change_taken_as_resolved": "7%"}, "dielectric constant κ": {"bar": "missed, with an error in a change of 37% (45% among films), against a bar of 15% and 90% for predicting no change", "least_change_taken_as_resolved": "57%"}, "mean bond length": {"bar": "missed, with an error in a change of 2.7% among films, against a bar of 2% and 22% for predicting no change", "least_change_taken_as_resolved": "4%"}, "mean coordination number": {"bar": "missed, with an error in a change of 13% (15% among films), against a bar of 10% and 69% for predicting no change", "least_change_taken_as_resolved": "17%"}}}, "atoms_in_the_cell": {"O": 68, "Si": 7, "Sn": 27}, "density_g_per_cm3": 5.802, "youngs_modulus_gpa": 113.347, "mean_coordination": 5.559, "mean_bond_length_angstrom": 2.008, "formation_energy_ev_per_atom": -1.967, "bulk_modulus_gpa": 89.772, "shear_modulus_gpa": 43.948, "failures": [], "structure_from_the_learned_potential": {"cubic_cell_side_angstrom": 10.897, "positions_angstrom": {"O": [[6.006, 5.042, 6.297], [10.526, 3.758, 7.969], [8.32, 0.481, 1.548], [5.783, 10.406, 0.215], [7.282, 2.481, 0.035], [0.975, 10.308, 6.3], [3.732, 3.121, 4.823], [9.922, 3.802, 3.857], [6.083, 1.42, 5.908], [6.076, 7.499, 7.481], [3.88, 2.513, 1.586], [5.337, 7.536, 4.835], [6.482, 7.311, 2.566], [8.868, 10.67, 6.965], [6.12, 1.346, 2.77], [1.631, 4.424, 1.948], [8.176, 8.27, 0.711], [8.936, 5.304, 6.743], [10.766, 1.34, 3.225], [7.791, 5.546, 0.563], [2.42, 10.708, 4.017], [10.536, 4.679, 10.531], [8.973, 8.184, 3.37], [2.909, 8.102, 5.33], [7.546, 3.176, 4.721], [1.969, 7.791, 2.702], [2.035, 3.381, 10.235], [2.255, 1.599, 6.268], [0.09, 9.256, 8.719], [10.444, 6.415, 2.05], [1.346, 3.112, 4.387], [3.759, 10.585, 6.346], [8.107, 5.672, 3.755], [5.228, 7.787, 10.627], [10.128, 2.299, 0.455], [5.506, 9.904, 8.131], [8.883, 7.608, 8.454], [4.242, 8.99, 2.327], [3.856, 6.463, 7.14], [0.278, 9.615, 2.314], [7.907, 2.935, 7.19], [0.295, 6.897, 5.153], [7.887, 9.735, 9.379], [6.566, 1.357, 8.874], [2.634, 9.239, 10.89], [6.783, 9.777, 2.998], [8.16, 4.231, 9.199], [4.056, 5.92, 1.822], [4.831, 2.94, 7.668], [3.044, 5.661, 4.266], [8.528, 8.046, 5.959], [3.29, 8.721, 8.369], [3.913, 0.731, 9.515], [8.323, 0.503, 4.186], [2.071, 4.354, 6.602], [9.481, 1.473, 8.914], [6.44, 9.559, 5.862], [2.546, 6.31, 10.298], [1.202, 1.152, 8.956], [10.185, 1.938, 5.743], [9.905, 10.508, 10.749], [0.972, 6.877, 7.661], [5.308, 4.023, 0.001], [5.466, 5.363, 8.897], [5.382, 4.051, 3.272], [7.966, 3.484, 2.219], [0.236, 7.469, 10.615], [1.708, 0.63, 1.172]], "Si": [[2.323, 3.087, 5.675], [8.367, 4.108, 3.695], [8.969, 4.036, 7.727], [10.743, 2.486, 4.307], [2.289, 0.063, 5.602], [7.395, 0.393, 2.904], [5.381, 6.019, 7.394]], "Sn": [[0.061, 7.868, 3.383], [8.06, 0.673, 10.182], [9.969, 6.949, 6.85], [5.646, 3.358, 5.355], [6.172, 8.814, 1.297], [0.97, 5.742, 0.675], [3.339, 4.166, 2.879], [4.511, 5.912, 10.735], [6.277, 3.382, 9.087], [9.495, 8.624, 10.111], [8.206, 1.411, 5.918], [8.812, 3.895, 0.356], [4.525, 8.653, 6.512], [8.374, 6.698, 2.022], [7.561, 9.053, 7.504], [2.343, 9.799, 2.132], [2.166, 6.289, 6.05], [3.876, 7.319, 3.446], [0.233, 2.79, 9.556], [4.376, 9.621, 9.864], [5.96, 2.944, 1.668], [10.451, 0.517, 1.533], [1.671, 8.054, 9.305], [4.981, 0.92, 7.591], [7.185, 8.296, 4.413], [2.848, 1.747, 10.864], [10.763, 0.168, 7.809]]}}, "structure_relaxed_by_dft": {"cubic_cell_side_angstrom": 10.872, "positions_angstrom": {"O": [[5.993, 5.017, 6.285], [10.505, 3.764, 7.947], [8.298, 0.48, 1.551], [5.783, 10.402, 0.212], [7.273, 2.477, 0.042], [0.952, 10.271, 6.242], [3.736, 3.098, 4.819], [9.926, 3.841, 3.904], [6.064, 1.417, 5.899], [6.072, 7.484, 7.468], [3.88, 2.505, 1.602], [5.326, 7.511, 4.82], [6.447, 7.284, 2.549], [8.835, 10.637, 6.962], [6.116, 1.366, 2.786], [1.62, 4.401, 1.947], [8.153, 8.243, 0.703], [8.914, 5.288, 6.696], [10.708, 1.374, 3.215], [7.73, 5.514, 0.575], [2.427, 10.687, 3.98], [10.516, 4.685, 10.51], [8.947, 8.18, 3.353], [2.89, 8.085, 5.296], [7.551, 3.16, 4.713], [1.954, 7.745, 2.66], [2.043, 3.388, 10.19], [2.256, 1.58, 6.263], [0.089, 9.238, 8.684], [10.409, 6.383, 2.055], [1.366, 3.095, 4.382], [3.748, 10.552, 6.315], [8.07, 5.677, 3.763], [5.217, 7.772, 10.602], [10.13, 2.302, 0.457], [5.492, 9.885, 8.112], [8.864, 7.568, 8.445], [4.229, 8.973, 2.312], [3.854, 6.468, 7.106], [0.271, 9.601, 2.321], [7.871, 2.933, 7.188], [0.289, 6.876, 5.139], [7.863, 9.699, 9.36], [6.542, 1.348, 8.853], [2.626, 9.219, 10.865], [6.752, 9.757, 2.996], [8.141, 4.24, 9.18], [4.045, 5.888, 1.811], [4.784, 2.932, 7.668], [3.042, 5.639, 4.257], [8.519, 8.033, 5.946], [3.281, 8.703, 8.343], [3.896, 0.732, 9.498], [8.309, 0.473, 4.198], [2.077, 4.344, 6.602], [9.45, 1.466, 8.899], [6.424, 9.543, 5.844], [2.545, 6.293, 10.267], [1.205, 1.15, 8.901], [10.168, 1.932, 5.755], [9.886, 10.477, 10.73], [0.972, 6.854, 7.65], [5.277, 3.987, 10.86], [5.455, 5.352, 8.875], [5.381, 4.056, 3.269], [7.992, 3.484, 2.227], [0.242, 7.466, 10.608], [1.708, 0.636, 1.166]], "Si": [[2.333, 3.072, 5.681], [8.369, 4.118, 3.707], [8.945, 4.038, 7.707], [10.725, 2.499, 4.319], [2.282, 0.05, 5.569], [7.378, 0.39, 2.913], [5.376, 6.007, 7.373]], "Sn": [[0.053, 7.847, 3.375], [8.028, 0.661, 10.16], [9.945, 6.931, 6.841], [5.649, 3.345, 5.317], [6.16, 8.801, 1.289], [0.975, 5.74, 0.685], [3.323, 4.139, 2.887], [4.504, 5.89, 10.703], [6.266, 3.37, 9.046], [9.477, 8.602, 10.088], [8.184, 1.399, 5.919], [8.799, 3.89, 0.348], [4.506, 8.626, 6.492], [8.341, 6.68, 2.015], [7.535, 9.023, 7.49], [2.334, 9.768, 2.107], [2.156, 6.272, 6.029], [3.869, 7.295, 3.424], [0.238, 2.783, 9.525], [4.372, 9.601, 9.838], [5.971, 2.957, 1.67], [10.423, 0.522, 1.532], [1.666, 8.037, 9.279], [4.948, 0.92, 7.573], [7.17, 8.277, 4.403], [2.856, 1.767, 10.851], [10.738, 0.171, 7.765]]}}, "run_times": ["melt and quench on the learned potential PET-MAD-S 1.6 (with VASP's single points, to correct its pressure), 6 runs (99 to 102 atoms): 2,893 to 4,945 s each on 16 vCPUs (AMD EPYC).", "r²SCAN+rVV10 relaxation in VASP, 6 runs (99 to 102 atoms): 481 to 1,255 s each on 16 vCPUs (AMD EPYC, Intel Xeon).", "r²SCAN response to a field in VASP, 4 runs (99 to 102 atoms): 1,787 to 4,104 s each on 16 vCPUs (AMD EPYC, Intel Xeon).", "r²SCAN+rVV10 force constants in VASP, 4 runs (99 to 102 atoms): 547 to 2,078 s each on 16 vCPUs (AMD EPYC, Intel Xeon).", "r²SCAN+rVV10 elastic constants in VASP, 6 runs (99 to 102 atoms): 1,109 to 2,080 s each on 16 vCPUs (AMD EPYC, Intel Xeon).", "HSE06 levels in VASP, 4 runs (99 to 102 atoms): 192 to 332 s each on 16 vCPUs (AMD EPYC, Intel Xeon).", "r²SCAN optical spectrum in VASP, 4 runs (99 to 102 atoms): 976 to 2,172 s each on 16 vCPUs (AMD EPYC, Intel Xeon).", "r²SCAN response to a field in VASP (again, by damped steps, as the Born charges had missed their sum rule) (102 atoms): 4,407 s on 16 vCPUs (AMD EPYC)."]}